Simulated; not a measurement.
{"material": "A free film of polar orthorhombic (Pca2₁) ZrO2 with (101) faces, 8 layers of cations thick, with its lattice free, with 1 × (OH⁻ added on the polarisation's positive face and H⁺ added on its negative one) in the cell", "series": ["A free film of polar orthorhombic (Pca2₁) ZrO2 with (101) faces, 8 layers of cations thick, with 1 × (OH⁻ added on the polarisation's positive face and H⁺ added on its negative one) in the cell. What changes is the strain.", "A free film of polar orthorhombic (Pca2₁) ZrO2 with (101) faces, 8 layers of cations thick, with its lattice free. What changes is what cancels the polarisation's bound charge.", "A free film of a compound in the phase polar orthorhombic (Pca2₁) with (101) faces, 8 layers of cations thick, with its lattice free, with 1 × (OH⁻ added on the polarisation's positive face and H⁺ added on its negative one) in the cell. What changes is the compound."], "method": "Plane-wave PAW DFT in VASP 6.6.1, with static nuclei and a 600 eV cutoff, on a neutral periodic film of Zr16O33H2 with 14 Å of vacuum and a dipole correction. It was cut from the crystal's r²SCAN+rVV10 structure (indexed on a cell of 5.273, 5.062 and 5.085 Å at 90.0°, 90.0° and 90.0°), with a face of 5.062 × 7.325 Å at 90.0°. Energies are on a 2×1 k-mesh that is shifted off Γ. Levels are on a 2×2 one with Γ, which can miss a band's edge, and so are HSE06's energies, as differences from r²SCAN+rVV10's. One-shot HSE06 is HSE06's energy and levels on r²SCAN+rVV10's orbitals, without self-consistency. There is no vibrational energy, substrate or electrode. It began as the film that was found at that lattice with the help of the learned potential PET-MAD, whose search is in its own record, and r²SCAN+rVV10 then relaxed its atoms and its face's cell, with steps from PET-MAD. Areas are those before that, and its bonds are compared with the crystal's with that strain undone. Every atom was free, with no symmetry. The other functionals' values are single points on that structure and on its crystal's. By our own marks, a film keeps its phase if at most a twentieth of its middle layers' bonds break, as few are new, and as vectors they lie within 0.35 Å of the crystal's on average. A bond that moves by over 1.2 Å counts as broken.", "known_errors": ["We have no measured energy for this sort of ending.", "The crystals' ionisation energies in HSE06, one-shot or self-consistent, against 9 from photoemission on oxides and GaN: 7% off on average (our mark is 10%), and 3 are too large in size; the changes between them are 71% off (mark 50%), and 24 of 27 go the right way. This missed our marks.", "A search with twice the effort, from another seed, found a lower form, by over 0.02 J/m², in 3 of 34 films with an ending or moved ions that keep their phase. The largest gain was 0.09 J/m², or 8% of their mean surface energy.", "The records give the forms so found, but a film with no such start may have missed as much.", "With hydrogen on the faces, the levels depend on which of several nearly tied arrangements is lowest. In 33 of our first 94 watered films with several forms, those within 0.1 eV of each other differed by over 0.5 eV in the vacuum's step, and by up to 1.9 eV, or 30% of an ionisation energy.", "In PBEsol, Quantum ESPRESSO's energies for each area differ from VASP's by 1.1% on average, in 82 of our bare films.", "On average over the 319 of our bare ZrO2 films that had both, one-shot HSE06 differs from self-consistent HSE06 by 0.2% in the energy for each area, +0.05 eV (+0.6%) in the ionisation energy and +0.12 eV (+2.4%) in the gap."], "doubts": ["Some of these results are doubtful; see the notes after them."], "thickness_at_the_crystal's_density_nm": 1.46, "r²SCAN+rVV10_phase": "Of the 81 bonds that its middle has as cut, it has broken 0, and it has made 0 new. As vectors they lie 0.13 Å from the crystal's. The coordination there is 6.8. So it keeps its phase.", "energies": {"about": "The film's energy over that of its crystal and the gases, for the area of its two faces, so it's their mean. The cell takes up 1 H2O, as free molecules at 0 K.", "surface_energy_J_per_m2": {"r²SCAN+rVV10": 1.319, "r²SCAN": 1.137, "PBEsol": 1.051, "LDA": 1.17, "one-shot HSE06": 1.07, "HSE06": 1.069, "spread_as_percent_of_the_main_value": 20}, "the_compound's_usual_phase": "monoclinic (P2₁/c)", "the_film's_energy_over_that_phase's_crystal_and_the_gases_meV_per_cation": {"r²SCAN+rVV10": 416.4, "r²SCAN": 378.8, "PBEsol": 356.4, "LDA": 378.7, "one-shot HSE06": 372.0, "HSE06": 371.9}, "its_own_crystal's_part_of_that_meV_per_cation": {"r²SCAN+rVV10": 34.8, "r²SCAN": 50.0, "PBEsol": 52.3, "LDA": 40.1, "one-shot HSE06": 62.4, "HSE06": 62.7}, "energy_of_the_change_from_the_bare_film_eV": {"for": "each pair of charges", "r²SCAN+rVV10": -2.57, "r²SCAN": -2.323, "PBEsol": -2.169, "LDA": -2.575, "one-shot HSE06": -2.088, "HSE06": -2.084, "methods_agree_on_the_sign": "yes"}}, "r²SCAN+rVV10_stress": {"principal_strains_percent": [0.9, -2.86], "energy_gained_by_freeing_the_lattice_meV_per_cation": 22.7}, "r²SCAN+rVV10_polarisation": {"the_crystal's_bound_charge_by_formal_charges": "0.91 e on each face of the cell (39 μC/cm²), positive on the bottom", "opposite_charge_of_the_moved_ions_e": 1, "cations'_mean_shift_against_the_anions_along_x_y_and_the_normal_A": {"in_the_crystal": [0.0, -0.201, -0.208], "in_the_film's_middle": [-0.006, -0.238, -0.246]}, "about_that_shift": "The film's is the crystal's, plus the mean change in each middle cation's offset from the centre of the 8 anions that are its nearest in the unstrained crystal.", "that_shift_in_the_middle_along_the_crystal's_as_percent_of_it": 118}, "levels_eV": {"the_top's_vacuum_over_the_bottom's": {"r²SCAN+rVV10": 0.09, "r²SCAN": 0.08, "PBEsol": 0.09, "LDA": 0.12, "HSE06": 0.04}, "about_the_edges": "Against the vacuum beside each face. The film's own edges are its last filled and first empty levels, wherever in the film they lie. The crystal's edges are those of the bulk, placed by the mean potential at the middle layers' cations, so they leave out surface states and confinement.", "the_film's_own_edges": {"r²SCAN+rVV10": {"top": {"ionisation_energy": 6.28, "electron_affinity": 2.12}, "bottom": {"ionisation_energy": 6.19, "electron_affinity": 2.04}, "gap": 4.15}, "one-shot HSE06": {"top": {"ionisation_energy": 7.03, "electron_affinity": 1.68}, "bottom": {"ionisation_energy": 6.95, "electron_affinity": 1.6}, "gap": 5.35}, "HSE06": {"top": {"ionisation_energy": 6.95, "electron_affinity": 1.69}, "bottom": {"ionisation_energy": 6.92, "electron_affinity": 1.66}, "gap": 5.26}}, "the_crystal's_edges": {"r²SCAN+rVV10": {"top": {"ionisation_energy": 6.28, "electron_affinity": 1.89}, "bottom": {"ionisation_energy": 6.19, "electron_affinity": 1.81}, "gap": 4.38}, "one-shot HSE06": {"top": {"ionisation_energy": 7.02, "electron_affinity": 1.42}, "bottom": {"ionisation_energy": 6.94, "electron_affinity": 1.33}, "gap": 5.6}, "HSE06": {"top": {"ionisation_energy": 6.92, "electron_affinity": 1.42}, "bottom": {"ionisation_energy": 6.88, "electron_affinity": 1.38}, "gap": 5.5}}}, "r²SCAN+rVV10_structure": {"about": "Coordinations are Hoppe's effective ones, with their weighted bond lengths. An anion's charge is Bader's, with its hydrogens'. A face's anions are those down to 1.2 Å under its outer layer of cations.", "space_group_within_0.05_A": "P1", "its_cut_leaves_two_like_faces": false, "the_crystal": {"coordination": 6.8, "bond_A": 2.148, "bader_charge_e": 2.68, "anions": ["4 O on 3 cations at 2.12 Å, -1.33 e", "4 O on 4 cations at 2.19 Å, -1.35 e"]}, "layers_of_cations_from_the_top": {"coordination": [5.1, 6.3, 6.8, 6.7, 6.7, 6.9, 6.9, 5.3], "bond_A": [2.076, 2.13, 2.141, 2.143, 2.144, 2.156, 2.172, 2.077], "bader_charge_e": [2.62, 2.67, 2.68, 2.68, 2.68, 2.68, 2.66, 2.62]}, "spacings_between_them_A": [1.656, 1.946, 1.81, 1.86, 1.835, 1.849, 1.668], "their_changes_from_the_crystal's_percent": [-9.5, 6.4, -1.1, 1.6, 0.3, 1.0, -8.8], "each_face's_anions_and_any_foreign_ones_inside": {"top": ["1 O on 2 cations at 1.98 Å, -1.25 e", "3 O on 3 cations at 2.14 Å, -1.32 e", "1 OH on 2 cations at 2.23 Å, -0.71 e"], "bottom": ["1 O on 2 cations at 2.01 Å, -1.27 e", "2 O on 3 cations at 2.18 Å, -1.33 e", "1 OH on 2 cations at 2.21 Å, -0.70 e"]}, "cell_A": [[5.098, 0.042, 0.0], [0.061, 7.13, 0.0], [0.0, 0.0, 29.1]], "fractional_positions": {"H": "0.0922 0.9635 0.7593; 0.7845 0.2130 0.2407", "O": "0.9024 0.9684 0.7574; 0.5711 0.4705 0.7297; 0.0686 0.5950 0.7212; 0.4702 0.9904 0.7198; 0.0664 0.2198 0.6900; 0.4652 0.7247 0.6609; 0.9272 0.8502 0.6591; 0.5313 0.2487 0.6570; 0.9307 0.4831 0.6259; 0.5399 0.9875 0.5979; 0.0738 0.1109 0.5959; 0.4657 0.5045 0.5927; 0.0738 0.7463 0.5631; 0.4615 0.2450 0.5335; 0.9232 0.3728 0.5317; 0.5373 0.7625 0.5301; 0.9148 0.0064 0.5015; 0.5381 0.5035 0.4700; 0.0802 0.6418 0.4698; 0.4511 0.0229 0.4662; 0.0863 0.2680 0.4392; 0.9053 0.9196 0.4091; 0.4576 0.7723 0.4072; 0.5446 0.2759 0.4001; 0.9040 0.5406 0.3820; 0.0808 0.2073 0.3464; 0.4395 0.5534 0.3422; 0.5439 0.0305 0.3357; 0.1042 0.8426 0.3265; 0.8520 0.5545 0.2917; 0.3972 0.3247 0.2731; 0.8679 0.1572 0.2671; 0.3362 0.8249 0.2487", "Zr": "0.7196 0.2125 0.7197; 0.7380 0.7381 0.7166; 0.2501 0.4776 0.6676; 0.2713 0.9970 0.6549; 0.7334 0.7252 0.5986; 0.7300 0.2604 0.5901; 0.2608 0.9893 0.5358; 0.2657 0.5172 0.5285; 0.7334 0.2417 0.4710; 0.7262 0.7784 0.4655; 0.2651 0.5042 0.4111; 0.2630 0.0423 0.3993; 0.7484 0.7690 0.3514; 0.7183 0.3163 0.3319; 0.2436 0.0607 0.2851; 0.2323 0.5974 0.2836"}}, "notes_on_the_results": {"doubts": ["The bare film leaves this phase, so the energy of the change from it includes that, and is only rough. "]}, "run_times": ["a crystal's r²SCAN+rVV10 relaxation in VASP, with steps from PET-MAD, 10 runs (12 to 24 atoms): 274 to 1,537 s each on 16 vCPUs (AMD EPYC, Intel Xeon).", "a search of the faces with the learned potential PET-MAD, 6 runs (48 to 51 atoms): 233 to 697 s each on 16 vCPUs (AMD EPYC, Intel Xeon).", "a film's r²SCAN+rVV10 relaxation in VASP, with steps from PET-MAD, 15 runs (48 to 51 atoms): 327 to 2,246 s each on 16 vCPUs (AMD EPYC, Intel Xeon).", "relaxations with the learned potential PET-MAD, 7 runs (48 to 51 atoms): 39 to 98 s each on 8 vCPUs (AMD EPYC, Intel Xeon).", "a film's single points in VASP, in r²SCAN+rVV10, r²SCAN, PBEsol and the LDA, with Bader's charges by critic2, 2 runs (48 to 51 atoms): 690 to 927 s each on 16 vCPUs (AMD EPYC).", "a film's one-shot HSE06 single point in VASP, after one in r²SCAN+rVV10, 2 runs (48 to 51 atoms): 655 to 838 s each on 16 vCPUs (AMD EPYC, Intel Xeon).", "a film's HSE06 single point in VASP, after one in r²SCAN+rVV10, 2 runs (48 to 51 atoms): 3,978 to 4,971 s each on 32 vCPUs (AMD EPYC, Intel Xeon).", "a crystal's single points in VASP, in r²SCAN+rVV10, r²SCAN, PBEsol and the LDA, with Bader's charges by critic2 (12 atoms): 180 s on 8 vCPUs (AMD EPYC).", "a crystal's one-shot HSE06 single point in VASP, after one in r²SCAN+rVV10, 3 runs (12 atoms): 143 to 197 s each on 8 vCPUs (AMD EPYC, Intel Xeon).", "a crystal's HSE06 single point in VASP, after one in r²SCAN+rVV10, 3 runs (12 atoms): 1,148 to 1,358 s each on 32 vCPUs (AMD EPYC).", "a crystal's single points in VASP, in r²SCAN+rVV10, r²SCAN, PBEsol and the LDA, with Bader's charges by critic2, 2 runs (12 atoms): 179 to 240 s each on 16 vCPUs (AMD EPYC).", "a crystal's r²SCAN+rVV10 relaxation in VASP, with steps from PET-MAD, 2 runs (12 atoms): 330 to 446 s each on 8 vCPUs (Intel Xeon).", "a molecule's r²SCAN+rVV10 relaxation in VASP, and its single points in the other functionals (3 atoms): 457 s on 16 vCPUs (AMD EPYC)."]}